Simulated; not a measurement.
{"step": "Ru(EtCp)(dmpd)* → Ru(EtCp)* + dmpd*", "covered_by": "O*, 8 in the cell, or 5.0 a nm²", "abbreviations": {"dmpd": "2,4-dimethylpentadienyl, C7H11", "EtCp": "ethylcyclopentadienyl, C7H9"}, "face": "Ru(0001)", "about": "Part of a network of reactions for the thermal atomic layer deposition of Ru on itself. The slab was cut from the crystal at rev-vdW-DF2's lattice (a = 2.711, c = 4.276 Å), and is 6.4 Å thick, with its lowest 50% of atoms held. In rev-vdW-DF2's tests of this slab with Cl, CO and an adatom, a finer k-mesh than the energies' moved an energy of adsorption by up to 0.01 eV (0.5%), a wider cell (where the site was the same) by 0.01 eV (0.6%), and more held layers by 0.07 eV (3.3%), where the percentages are of those energies' mean size.", "method": "Plane-wave PAW DFT in our DFT code. rev-vdW-DF2 made the structures and vibrations, from starts that learned potentials proposed, and r²SCAN+rVV10, optB88-vdW and RPBE are single points on those structures. optB88-vdW is close kin to rev-vdW-DF2, so their agreement shows little. RPBE has no dispersion, so it binds large fragments too weakly, to the slab and to each other. A star marks what is adsorbed. Energies are electronic, with no zero-point energy unless they say so. PET-MAD ran with D3 dispersion. The slab is Ru100, with its lowest 50 atoms held, in a cell of 1.59 nm² by 25 Å, with a dipole correction. Its k-mesh is 2×2 shifted for structures and 3×3 shifted for energies, which are extrapolated from a Gaussian smearing of 0.2 eV. Each energy had a search for lower electronic states. rev-vdW-DF2's also tested for a magnet, and the other methods have spin only where it found one. In a bond or a structure the slab's atoms are marked (s) and the layer's (l), and z is from the slab's highest atom under the layer alone. Atoms count as bonded within 1.22 times the sum of their covalent radii plus 0.1 Å, and hollows of different stacking aren't told apart. Wavenumbers are with the slab held still, so by the reduced mass the stretch of a bond to one of its atoms is too low, by up to about half where that atom is much the lighter. The layer is held still too, so the stretch of a heavy atom's bond to one of its light atoms can be several times too low. The layer's copies are spectators, and whatever the equation names is added to them. Every structure has that same count, which stay whole on the slab but are arranged anew, and its energy is taken against the layer alone, as its own search arranged it, which needn't be the lowest way. What is added can squeeze the spectators into the rest of a small cell, which can cost more than on a wide face at this coverage. Only a metal atom that is added, bare or in a complex, may bond to spectators, and not if one of its ligands is their like. Any other bond to one counts as another species, and so as another step. Whether such a layer would form, or last at a process's temperature, isn't tested here. Each reactant and product is at its lowest found, in a cell of its own with the whole layer. But Ru(EtCp)(dmpd)* was sought by landing the free molecule, so a lower form may lie behind a barrier. A path may pass through such a form, and the values still count from the given one.", "the_layer_alone_in_rev-vdW-DF2": {"copies_by_their_bonds": {"O to 3 Ru": 8}}, "search": "The learned potential PET-MAD began 64 scans, and refined the lowest. DFT tried 1 of its lowest paths, and a lower one may exist. Moves between sites, of the spectators too, are taken to be faster than the step.", "known_errors": ["Against 15 barriers of small molecules on Ru, Rh, Ir and NiAl, derived from measurements (three are those of functionals that match molecular beams, one of them RPBE), the mean absolute error was 0.41 eV (46% of the mean size) in rev-vdW-DF2, 0.50 (55%) in r²SCAN+rVV10, 0.35 (39%) in optB88-vdW and 0.16 (18%) in RPBE. On average rev-vdW-DF2 put the 7 from the gas 0.56 eV (77%) too low, the 5 splittings on the surface 0.29 eV (31%) too low and the 3 recombinations 0.28 eV (22%) too high. In rev-vdW-DF2, 29 differences between them of over 0.2 eV (0.87 on average) were 58% off, and 86% had the right sign. So rev-vdW-DF2 missed our pass mark (0.2 eV and 25%, with differences under 50% off and 85% right in sign). RPBE met it. Trends between faces are barely tested. No measured case had a halogen, a precursor or a large ligand, or was on Mo or a silicide.", "In all 26 whole reactions that were checked against tabulated enthalpies (of metal halides, carbonyls and RuO₄), all four methods put the way from the gaseous precursor to the film too far uphill, by a mean 1.6 to 1.9 eV a molecule (47% to 57% of the mean size). Their spread doesn't show this error, and how it's shared among the steps is unknown.", "That check is of clean faces. Among spectators only two values were checked, water's binding among O on Ru and CO's barrier to burning among O on Rh (with 0.44 of a layer, against the measured 0.5), and the mean absolute error was 0.18 eV (20% of the mean size) in rev-vdW-DF2, 0.33 (37%) in r²SCAN+rVV10, 0.18 (21%) in optB88-vdW and 0.27 (30%) in RPBE. These are too few for a pass.", "A lower arrangement may exist. A fragment that is no step's reactant has seldom had such a start.", "Of 161 random states and tops on covered faces, a search twice as long from another seed found one lower by over 0.1 eV for 29 (18%), by 1.12 eV at most, and only a higher one for 25. It found one for 1 of the 2 that had none.", "In 14 random cases with no spin in the narrower cells, VASP's r²SCAN+rVV10 gave the saddles' heights over their two ends within 0.008 eV of this program's on average (1.0% of their mean size), and 0.04 eV at worst."], "outcome": "On the lowest proposed path DFT couldn't converge this step's saddle, so the barrier is only an estimate, which may be too high or too low. The top is no stationary point: DFT relaxed it with its reacting coordinates held where PET-MAD's path was highest, and with springs on any other bond within the adsorbate that was about to part. Its distances from the slab were held too, as a first relaxation slid away from that point or was otherwise unsound. ", "in_rev-vdW-DF2": {"apart": {"Ru(EtCp)(dmpd)*": "H to 1 Ru (×2)"}, "at_the_top": {"bonds_to_the_slab_Å": {"C10–Ru(s)": [2.17], "H11–Ru(s)": [1.77], "C13–Ru(s)": [2.28], "H15–Ru(s)": [1.88]}, "own_bonds_Å": {"Ru1–C2": 2.16, "Ru1–C5": 2.08, "C2–C5": 1.42, "C5–C6": 1.5, "Ru1–C10": 2.26, "C5–C10": 1.49, "C10–H11": 1.27, "Ru1–C12": 2.25, "C10–C12": 1.52, "Ru1–C13": 2.31, "C12–C13": 1.42, "C13–H15": 1.16, "C12–C16": 1.51, "C20–C24": 1.54, "Ru1–C27": 2.31, "C24–C27": 1.49, "Ru1–C28": 2.22, "C27–C28": 1.43, "Ru1–C30": 2.17, "C28–C30": 1.45, "Ru1–C32": 2.22, "C30–C32": 1.43, "Ru1–C34": 2.28, "C27–C34": 1.44, "C32–C34": 1.43}, "bader_charge_e": 0.19, "bader_charges_e": {"Ru1": 0.68, "C2": -0.12, "C5": -0.07, "C6": 0.01, "C10": -0.27, "C12": -0.11, "C13": -0.24, "C16": 0.01, "C20": 0.03, "C24": 0.07, "C27": -0.06, "C28": -0.1, "C30": -0.1, "C32": -0.09, "C34": -0.14}, "work_function_eV": {"the_layer_alone": 5.69, "with_it": 4.07}, "wavenumbers_cm-1": "13 34 46 46 64 86 96 108 126 148 171 177 187 209 215 229 250 281 290 314 322 340 346 365 387 419 439 446 459 529 555 568 593 659 736 766 775 778 779 796 809 818 846 848 881 888 896 928 938 957 967 973 985 988 1012 1016 1032 1034 1048 1067 1167 1192 1202 1207 1220 1245 1248 1290 1297 1322 1341 1347 1354 1362 1367 1377 1397 1405 1417 1424 1433 1437 1441 1447 1463 1479 2264 2696 2903 2939 2945 2960 2961 2986 3001 3015 3018 3024 3028 3041 3064 3104 3130 3141 3143", "to_the_nearest_spectators_Å": ["H7–O(l) 2.39", "H25–O(l) 2.45", "H35–O(l) 2.47"], "structure_Å": "Ru1 0.00 0.00 3.22; C2 0.78 -1.66 4.37; H3 1.81 -1.49 4.66; H4 0.15 -2.00 5.19; C5 0.37 -2.04 3.06; C6 -0.69 -3.09 2.88; H7 -0.23 -4.08 2.72; H8 -1.37 -2.84 2.02; H9 -1.35 -3.15 3.76; C10 1.12 -1.46 1.91; H11 1.84 -2.42 1.49; C12 2.06 -0.38 2.42; C13 1.79 0.99 2.15; H14 2.36 1.74 2.70; H15 0.83 1.37 1.63; C16 3.35 -0.71 3.15; H17 3.44 -0.14 4.09; H18 4.20 -0.43 2.51; H19 3.45 -1.78 3.35; C20 -0.68 4.47 4.68; H21 -1.10 4.26 5.67; H22 -1.50 4.67 3.98; H23 -0.07 5.39 4.74; C24 0.19 3.31 4.17; H25 0.60 3.58 3.18; H26 1.04 3.14 4.85; C27 -0.62 2.06 4.06; C28 -0.74 1.03 5.05; H29 -0.22 1.01 6.01; C30 -1.69 0.06 4.58; H31 -2.02 -0.83 5.11; C32 -2.17 0.48 3.30; H33 -2.93 -0.01 2.69; C34 -1.49 1.70 2.98; H35 -1.70 2.34 2.12; Ru(s) 0.20 -0.93 0.03; Ru(s) 1.56 -3.27 -0.05; Ru(s) 1.59 1.41 -0.09; O(l) 1.45 -4.85 1.20; O(l) 1.54 4.62 1.17; O(l) -1.15 4.57 1.21"}}, "notes": ["The clean face's top is no saddle.", "In RPBE the reactant lies above the free molecule at this structure, so barriers and rates from that state mean little there."], "run_times": ["a search for a fragment's layers with the learned potential PET-MAD (137 atoms): 3,325 s on 16 vCPUs (AMD EPYC).", "anneals by molecular dynamics, and relaxations with a learned potential, and not DFT (108 atoms): 91 s on one shared H100.", "relaxations with a learned potential, and not DFT (108 atoms): 1 s on one shared H100.", "rev-vdW-DF2 relaxation of a slab in our DFT code, 4 runs (108 atoms): 76 to 169 s each on 16 vCPUs (AMD EPYC).", "rev-vdW-DF2 single point on a slab in our DFT code, with a search for lower electronic states, 4 runs (108 to 143 atoms): 48 to 1,453 s each on 16 vCPUs (AMD EPYC).", "a search for a fragment's poses with the learned potential PET-MAD (135 atoms): 786 s on 16 vCPUs (AMD EPYC).", "a search for a step's saddles with the learned potential PET-MAD, 2 runs (135 to 143 atoms): 6,325 to 6,580 s each on 16 vCPUs (AMD EPYC).", "a search for a fragment's poses among spectators with the learned potential PET-MAD (143 atoms): 370 s on 16 vCPUs (AMD EPYC).", "rev-vdW-DF2 search for a saddle and its ends in our DFT code, with the learned potential PET-MAD choosing the steps (143 atoms): 8,956 s on 16 vCPUs (AMD EPYC).", "r²SCAN+rVV10 single point on a slab in our DFT code, with a search for lower electronic states, 2 runs (108 to 143 atoms): 403 to 576 s each on 16 vCPUs (AMD EPYC).", "optB88-vdW single point on a slab in our DFT code, with a search for lower electronic states, 2 runs (108 to 143 atoms): 111 to 169 s each on 16 vCPUs (AMD EPYC).", "RPBE single point on a slab in our DFT code, with a search for lower electronic states, 2 runs (108 to 143 atoms): 74 to 150 s each on 16 vCPUs (AMD EPYC).", "rev-vdW-DF2 relaxation of a held top in our DFT code, with the learned potential PET-MAD choosing the steps (143 atoms): 285 s on 16 vCPUs (AMD EPYC).", "rev-vdW-DF2 force constants of an adsorbate by finite differences in our DFT code, 6 runs (143 atoms): 1,712 to 2,401 s each on 16 vCPUs (AMD EPYC)."]}